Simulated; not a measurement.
{"formula": "CaTiGeO5", "space_group": "C2/c", "property": "effective masses", "method": {"name": "r²SCAN without spin–orbit coupling or phonons, as the bare bands' conductivity masses, averaged over each edge's carriers at 300 K", "program": "The DFT code and BoltzTraP2 26.3.1", "known_error": "In our tests against HSE06 with spin–orbit coupling, r²SCAN's mean masses were 8% off for the electrons of 12 semiconductors and 13% off for the holes of nine, which were mostly too light."}, "notes": ["A carrier's mass is the harmonic mean over directions.", "The distance to the next band is the least at one k-point, among the states within 0.1 eV of the edge.", "Coordinates of k are in the reciprocal axes of the conventional cell.", "The remaining notes are on the crystal's structure and ground state.", "In a wide-gap oxide of Ti, V, Nb, Ta, Mo or W, the gap in r²SCAN is typically 0 to 15% below the measured edge of absorption, by our tests."], "structure": {"cell": {"a": 6.668, "b": 8.882, "c": 7.132, "beta": 113.66}, "sites": [["Ca", "4e", 0, 0.3257, 0.25], ["Ti", "4a", 0, 0, 0], ["Ge", "4e", 0, 0.6815, 0.25], ["O", "4e", 0, 0.067, 0.25], ["O", "8f", 0.1056, 0.2087, 0.6066], ["O", "8f", 0.1901, 0.4423, 0.9212]], "relaxed_in": "r²SCAN", "starting_structure": "a calculated one from the Materials Project"}, "values": {"electron_mass_mₑ": 1.3, "electron_masses_by_direction_mₑ": {"at 3° from c": 0.74, "along b": 2.0, "at 3° from the normal to the bc plane": 2.1}, "electron_density_of_states_mass_mₑ": 1.3, "effective_density_of_conduction_states_at_300_K_per_cm3": 3.7e+19, "conduction_bottom_at": "Γ", "distance_to_the_next_conduction_band_eV": 0.22, "hole_mass_mₑ": 3.0, "hole_masses_by_direction_mₑ": {"at 31° from the normal to the bc plane": 1.5, "at 31° from c": 4.0, "along b": 9.5}, "hole_density_of_states_mass_mₑ": 6.3, "effective_density_of_valence_states_at_300_K_per_cm3": 3.9e+20, "valence_top_at": "near k = (0.34, 0, −0.31)", "distance_to_the_next_valence_band_eV": 0.0}, "ground_state": {"method": "r²SCAN", "program": "dft", "energy_above_hull_meV_per_atom": 0, "magnetic_order": "none"}, "run_times": {"this_property": ["r²SCAN single point with band energies, 5 runs (16 atoms, 48 k-points): from 5 s (bands at 86 k-points) to 17 s (bands at 320 k-points) on 16 vCPUs, summing to 60 s.", "r²SCAN single point with band energies (16 atoms, 48 k-points, bands at 1 k-point): 6 s on 4 vCPUs (AMD EPYC).", "BoltzTraP2, band interpolation and Boltzmann transport (16 atoms, 7 bands, 608 irreducible k-points): 11 s on 4 vCPUs (Intel Xeon).", "Together these used 17 vCPU-minutes."]}}